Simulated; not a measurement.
{"formula": "BaZn2", "space_group": "C2/c", "property": "shifts of the vibrations at Γ with pressure", "method": {"name": "harmonic modes at Γ, from force constants by perturbation theory in r²SCAN, in cells with 2% less and more volume, with the shape and atoms relaxed", "program": "The DFT code, with our own scripts for the modes and their slopes", "known_error": "In our only test on a metal, Sb, the slope was nearly twice the measured one, while in 14 insulators without moments, half of 62 measured slopes, all under 10 cm⁻¹ per GPa, were met within 0.4."}, "notes": ["A Grüneisen parameter is −d ln ν/d ln V, and a slope is that times the frequency over the bulk modulus, both at zero pressure and 0 K.", "Under 50 cm⁻¹ neither a Grüneisen parameter nor a slope counts as a value, since a small error in the forces can change them much.", "In our tests, two codes' Grüneisen parameters differed by up to 0.15 for lines above 170 cm⁻¹, and mostly by up to 0.4 for those from 90 to 150, and none under 90 was compared. For a line near 90 cm⁻¹ that pressure softens fast, they were −5.9 and −4.4.", "In our tests on 20 non-magnetic metals in r²SCAN, 1.5 times the k-points along each axis changed the highest line's Grüneisen parameter by 3% or less in 18, and by 10 and 14% in the other two.", "The k-points can move a metal's low modes far: in our tests a denser mesh raised one by half in one metal, and made a large imaginary one real in another."], "caution": "Some of these results are doubtful; see the notes after them.", "values": {"highest_mode_slope_cm-1_per_GPa": 8.9, "highest_mode_gruneisen_parameter": 2.0, "least_gruneisen_parameter_of_modes_from_50_cm-1": 0.5, "modes": [{"frequency_cm-1": 42, "symmetry": "Bg", "allowed_in": "Raman", "gruneisen_parameter": null, "slope_cm-1_per_GPa": null, "kinetic_energy_and_motion": "Ba 66%, Zn 34%"}, {"frequency_cm-1": 60, "symmetry": "Bg", "allowed_in": "Raman", "gruneisen_parameter": 3.4, "slope_cm-1_per_GPa": 6.6, "kinetic_energy_and_motion": "Ba 59%, Zn 41%"}, {"frequency_cm-1": 76, "symmetry": "Ag", "allowed_in": "Raman", "gruneisen_parameter": 1.7, "slope_cm-1_per_GPa": 4.2, "kinetic_energy_and_motion": "Ba 75%, Zn 25%"}, {"frequency_cm-1": 87, "symmetry": "Bu", "allowed_in": "infrared", "gruneisen_parameter": 1.4, "slope_cm-1_per_GPa": 3.9, "kinetic_energy_and_motion": "Zn 71%, Ba 29%"}, {"frequency_cm-1": 96, "symmetry": "Bg", "allowed_in": "Raman", "gruneisen_parameter": 1.4, "slope_cm-1_per_GPa": 4.5, "kinetic_energy_and_motion": "Zn 97%"}, {"frequency_cm-1": 97, "symmetry": "Au", "allowed_in": "infrared", "gruneisen_parameter": 1.7, "slope_cm-1_per_GPa": 5.4, "kinetic_energy_and_motion": "Zn 66%, Ba 34%"}, {"frequency_cm-1": 98, "symmetry": "Au", "allowed_in": "infrared", "gruneisen_parameter": 2.3, "slope_cm-1_per_GPa": 7.4, "kinetic_energy_and_motion": "Zn 99%"}, {"frequency_cm-1": 101, "symmetry": "Ag", "allowed_in": "Raman", "gruneisen_parameter": 0.5, "slope_cm-1_per_GPa": 1.7, "kinetic_energy_and_motion": "Zn 100%"}, {"frequency_cm-1": 108, "symmetry": "Bu", "allowed_in": "infrared", "gruneisen_parameter": 1.3, "slope_cm-1_per_GPa": 4.7, "kinetic_energy_and_motion": "Zn 52%, Ba 48%"}, {"frequency_cm-1": 113, "symmetry": "Bu", "allowed_in": "infrared", "gruneisen_parameter": 1.4, "slope_cm-1_per_GPa": 5.4, "kinetic_energy_and_motion": "Zn 80%, Ba 20%"}, {"frequency_cm-1": 114, "symmetry": "Ag", "allowed_in": "Raman", "gruneisen_parameter": 1.9, "slope_cm-1_per_GPa": 6.9, "kinetic_energy_and_motion": "Zn 84%, Ba 16%"}, {"frequency_cm-1": 117, "symmetry": "Au", "allowed_in": "infrared", "gruneisen_parameter": 2.2, "slope_cm-1_per_GPa": 8.3, "kinetic_energy_and_motion": "Zn 86%"}, {"frequency_cm-1": 121, "symmetry": "Bg", "allowed_in": "Raman", "gruneisen_parameter": 1.5, "slope_cm-1_per_GPa": 5.9, "kinetic_energy_and_motion": "Zn 59%, Ba 41%"}, {"frequency_cm-1": 128, "symmetry": "Bg", "allowed_in": "Raman", "gruneisen_parameter": 1.6, "slope_cm-1_per_GPa": 6.7, "kinetic_energy_and_motion": "Zn 69%, Ba 31%"}, {"frequency_cm-1": 137, "symmetry": "Ag", "allowed_in": "Raman", "gruneisen_parameter": 2.0, "slope_cm-1_per_GPa": 8.9, "kinetic_energy_and_motion": "Zn 90%"}], "bulk_modulus_GPa": 31, "percent_change_of_axes_for_1_percent_of_volume": {"a": 0.25, "b": 0.43, "c": 0.36}}, "structure": {"cell": {"a": 9.519, "b": 7.549, "c": 5.049, "beta": 121.59}, "sites": [["Ba", "4e", 0, 0.1859, 0.25], ["Zn", "8f", 0.1665, 0.4046, 0.9159]], "relaxed_in": "r²SCAN", "starting_structure": "a calculated one from the Materials Project"}, "ground_state": {"method": "r²SCAN", "program": "dft", "energy_above_hull_meV_per_atom": 25, "magnetic_order": "none"}, "notes_on_the_results": {"notes": ["If it's really a metal, free electrons largely hide the infrared lines.", "A separate calculation of its harmonic spectrum, by frozen waves, found no imaginary mode at its own wavevectors.", "The remaining notes are on the crystal's structure and ground state.", "The crystal's structure is within 0.1 Å of space group Imma."]}, "run_times": {"this_property": ["r²SCAN relaxation in a fixed cell, 9 runs (6 atoms, 594 k-points): from 9 s (1 step) to 18 s (3 steps) on 16 vCPUs (AMD EPYC), summing to 2.1 min.", "r²SCAN DFPT Γ-point phonons with their ground state, 3 runs (6 atoms, 594 k-points): 6.2 to 8.2 min each on 16 vCPUs (AMD EPYC), summing to 21 min.", "Together these used 6.2 vCPU-hours."]}}